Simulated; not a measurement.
{"material": "amorphous SiO₂/largely crystalline HfO₂ with an oxide layer of 75% Sc and 25% Ga", "family": "dipole layers between amorphous silica and largely crystalline hafnia", "design": {"dopant": "Ga", "codopant": "Sc", "share": 75}, "added_cations_1e14_per_cm2": {"Ga": 1.81, "Sc": 5.44}, "method": "Learned potentials made this structure. NEP89 quenched the two films, and PET-MAD relaxed them, and then, with every mass set to 25 u, melted the middle of the stack at 5000 K, held it at 3200 K for 4.5 ps, cooled it to 1400 K in 9 ps and then to 100 K, and relaxed it. r²SCAN at 500 eV (PAW, Γ point, dipole correction) then relaxed it for up to 12 steps, towards 0.12 eV/Å. Atoms tagged 0 stayed where the potentials put them, and those tagged 2 moved as one body. The undoped stacks' and crystalline oxides' values were calculated beforehand in the DFT code, with the same PAW files. A threshold shift is the vacuum step of a blank, which is the same stack with a layer of HfO₂, less this stack's.", "check_against_measurements": "This method missed its check: for six elements, differences between mean shifts were 0.32 V off, where 0.25 was allowed and predicting no change gives 0.44. That supports a large change's direction, and not its size. The other quantities are unchecked. No measured shift was compared for Ga. Measured with Sc alone, in other stacks: −0.05 V for a whole film of its oxide, with fixed charge taken out (Adachi et al., ECS Transactions 11(4), 157, 2007).", "limits": "There is no silicon channel, gate metal or fixed charge, and the layer was put at the interface by hand. The potentials have no explicit long-range electrostatics. PET-MAD's energies favour large dipoles more than r²SCAN's do, so it probably exaggerates differences between layers. The slab's free faces can set its gap. The melt's height is fixed by an assumed volume for each oxide, which the added thickness mostly repeats.", "note": "This is one small glass. Its step scatters from glass to glass by 0.6 to 1.2 V, depending on the layer, so only the mean of many is a prediction. A state's shares are as the DFT code divides it among the atoms, and another division would give other shares.", "zero_of_the_shifts": "The blank only adds HfO₂ to HfO₂, which should shift nothing, yet its vacuum step lies 0.26 ± 0.05 V from that of the stack with no layer, for an unknown cause. So the zero of these shifts is unsure by about that much, and those from the blank were mostly more negative than the measured ones. This layer's mean shift is negative from the blank and positive from the stack with no layer, so the calculation doesn't show which way it moves a threshold.", "threshold_shift_of_all_cells_V": {"mean": -0.206, "standard_error": 0.065, "cells": 125, "mean_from_the_stack_with_no_layer": 0.062}, "r2SCAN": {"vacuum_step_hafnia_less_silica_eV": -1.462, "slab_gap_eV": 4.142, "highest_filled_state_shares": {"Si": 0.03, "O": 0.93, "Hf": 0.0, "Sc": 0.04, "Ga": 0.0}, "lowest_empty_state_shares": {"Si": 0.01, "O": 0.49, "Hf": 0.44, "Sc": 0.04, "Ga": 0.02}, "threshold_shift_V": -0.471, "largest_force_left_eV_per_angstrom": 0.083, "dopants": {"Ga": {"effective_coordination_number": 3.96, "oxygen_bond_angstrom": 1.838, "share_of_its_oxygens_on_Si": 0.5, "share_of_its_oxygens_on_Hf": 0.38}, "Sc": {"effective_coordination_number": 5.07, "oxygen_bond_angstrom": 2.079, "share_of_its_oxygens_on_Si": 0.61, "share_of_its_oxygens_on_Hf": 0.39}}, "Si_O_Si_bridges": 38, "oxygens_on_one_Si": 19, "O_O_bonds": 0}, "structure_from_the_learned_potentials": {"cell_angstrom": [10.5, 10.5, 29.0], "elements": "Si O O O O Si Si O O O Si O Si O O Si Si O Si Si O O O O O O O Si O O Si O O O O O O O Si O Si Si O O Si O Si O O O O Si O O O O Si O O O Si O O Si O O Si O O Si Si Si O Hf Hf O O O O O O O O Hf O Hf O O O O O Hf O Hf O Hf O O O O O Hf Hf O O Hf Hf O O O O O Hf Hf O O O O Hf Hf O O O O Hf Hf O O O O Hf Hf O O Hf Hf O Hf Hf O O O Hf O O O Sc O Ga Sc Ga Sc O Sc O O Sc Sc O O O O O O", "tags": "00000101101101110010101010110010110000110110010101101101111000011010010022122212111111222121212112212111221211122211112212211211122222211221221111111111111111111111", "positions_angstrom": [[2.89, 8.423, 5.975], [7.888, 6.806, 6.324], [8.286, 2.009, 7.302], [9.665, 8.575, 5.827], [4.387, 8.602, 5.4], [7.254, 10.041, 16.537], [6.776, 9.222, 8.857], [4.333, 3.697, 9.849], [0.596, 5.366, 12.864], [8.072, 8.752, 7.993], [6.086, 0.789, 14.206], [8.795, 4.174, 10.703], [1.938, 3.24, 7.042], [7.554, 0.138, 9.363], [7.456, 6.476, 10.974], [8.777, 5.658, 10.114], [1.843, 8.073, 8.516], [3.144, 2.26, 6.563], [8.816, 7.575, 11.833], [1.388, 6.0, 6.517], [5.858, 1.952, 10.852], [4.971, 0.527, 5.81], [5.067, 1.943, 13.754], [1.742, 9.541, 5.618], [9.315, 3.336, 13.164], [8.966, 5.626, 8.512], [8.668, 9.127, 11.496], [9.368, 2.928, 11.597], [0.643, 9.047, 7.975], [0.4, 2.81, 6.738], [1.425, 1.614, 11.845], [2.182, 4.626, 6.28], [5.846, 7.385, 12.88], [6.729, 9.016, 17.715], [7.006, 9.18, 5.565], [5.868, 2.868, 6.254], [1.496, 6.551, 8.049], [10.315, 5.756, 6.22], [3.366, 7.619, 11.181], [3.902, 8.939, 11.953], [8.16, 8.385, 6.399], [5.868, 6.296, 11.656], [5.756, 4.794, 12.197], [10.125, 0.452, 6.348], [8.85, 5.644, 6.888], [2.811, 2.24, 11.097], [0.329, 9.528, 6.438], [2.283, 8.072, 10.057], [4.987, 1.571, 8.314], [0.441, 2.792, 11.256], [2.72, 6.775, 12.413], [9.874, 1.693, 7.319], [0.916, 0.212, 11.299], [4.626, 6.694, 10.66], [2.157, 7.042, 5.54], [6.198, 8.842, 10.286], [4.924, 8.699, 13.192], [2.242, 4.845, 10.834], [8.07, 4.094, 15.141], [5.635, 9.435, 7.73], [4.702, 1.822, 6.721], [6.578, 3.609, 8.616], [3.113, 8.473, 7.592], [2.086, 5.283, 12.4], [5.912, 10.025, 13.12], [1.97, 3.516, 8.627], [2.714, 3.543, 10.04], [10.328, 1.296, 8.804], [8.047, 4.34, 6.424], [5.524, 2.642, 9.42], [7.188, 3.207, 7.146], [5.518, 9.542, 6.117], [3.396, 2.222, 21.772], [10.395, 0.752, 23.165], [2.828, 8.7, 16.07], [6.891, 2.221, 21.777], [5.14, 4.709, 23.542], [5.146, 7.15, 23.593], [7.338, 3.481, 17.91], [5.147, 9.958, 23.538], [8.963, 7.059, 13.326], [2.421, 2.15, 16.144], [5.127, 2.968, 16.346], [3.46, 9.756, 19.226], [2.945, 4.468, 17.613], [10.136, 5.128, 19.575], [10.392, 4.75, 21.585], [10.39, 7.473, 21.78], [10.4, 10.001, 21.581], [9.722, 1.817, 16.1], [1.648, 9.956, 23.536], [3.077, 5.11, 19.517], [3.393, 4.75, 21.587], [3.889, 2.632, 17.765], [10.393, 2.224, 21.779], [6.786, 4.87, 19.423], [1.064, 9.648, 15.289], [3.393, 7.471, 21.782], [8.641, 4.709, 23.541], [4.804, 3.623, 19.425], [6.898, 7.469, 21.774], [10.083, 8.268, 15.909], [0.975, 0.802, 16.492], [1.726, 3.713, 20.032], [1.647, 1.897, 23.588], [3.396, 0.751, 23.163], [6.558, 4.272, 16.33], [8.639, 7.154, 23.6], [8.375, 9.316, 15.655], [8.674, 3.533, 19.985], [8.376, 6.051, 19.393], [3.399, 9.996, 21.582], [6.894, 6.003, 23.169], [8.642, 3.339, 22.067], [5.088, 6.124, 19.735], [1.312, 6.114, 18.978], [8.734, 0.903, 19.79], [0.356, 1.175, 18.405], [6.892, 0.754, 23.168], [8.643, 8.589, 22.065], [5.292, 8.986, 19.899], [1.641, 4.706, 23.541], [8.647, 9.962, 23.533], [6.279, 5.843, 17.442], [9.056, 2.311, 18.28], [1.643, 8.587, 22.065], [1.583, 1.7, 13.459], [2.481, 10.234, 17.409], [0.813, 4.258, 15.236], [5.141, 1.902, 23.595], [5.142, 3.341, 22.067], [5.146, 8.587, 22.066], [1.637, 7.148, 23.594], [6.894, 9.999, 21.584], [10.389, 6.002, 23.17], [7.159, 10.139, 19.463], [1.635, 9.147, 19.931], [1.644, 3.339, 22.065], [3.39, 6.001, 23.172], [9.756, 6.326, 16.02], [8.641, 1.902, 23.594], [6.894, 4.747, 21.586], [10.328, 9.971, 19.44], [10.227, 4.026, 17.936], [7.686, 0.725, 17.599], [3.014, 4.178, 13.273], [9.758, 0.114, 10.199], [8.682, 1.49, 11.314], [2.038, 3.122, 14.529], [6.98, 0.091, 11.215], [8.766, 2.417, 14.656], [5.54, 7.483, 18.378], [3.809, 8.176, 17.815], [9.715, 5.272, 14.225], [4.177, 8.626, 14.613], [7.607, 1.226, 13.988], [4.706, 3.134, 12.244], [1.049, 5.354, 16.86], [4.333, 0.965, 18.829], [8.591, 8.865, 19.91], [9.773, 6.797, 10.722], [10.266, 9.102, 17.648], [5.973, 0.108, 15.686], [1.624, 7.21, 16.122]]}, "structure_after_r2SCAN": {"cell_angstrom": [10.5, 10.5, 29.0], "elements": "Si O O O O Si Si O O O Si O Si O O Si Si O Si Si O O O O O O O Si O O Si O O O O O O O Si O Si Si O O Si O Si O O O O Si O O O O Si O O O Si O O Si O O Si O O Si Si Si O Hf Hf O O O O O O O O Hf O Hf O O O O O Hf O Hf O Hf O O O O O Hf Hf O O Hf Hf O O O O O Hf Hf O O O O Hf Hf O O O O Hf Hf O O O O Hf Hf O O Hf Hf O Hf Hf O O O Hf O O O Sc O Ga Sc Ga Sc O Sc O O Sc Sc O O O O O O", "tags": "00000101101101110010101010110010110000110110010101101101111000011010010022122212111111222121212112212111221211122211112212211211122222211221221111111111111111111111", "positions_angstrom": [[2.89, 8.423, 5.975], [7.888, 6.806, 6.324], [8.286, 2.009, 7.302], [9.665, 8.575, 5.827], [4.387, 8.602, 5.4], [6.965, 10.185, 16.375], [6.776, 9.222, 8.857], [4.323, 3.718, 9.832], [0.465, 5.419, 12.699], [8.072, 8.752, 7.993], [5.792, 0.898, 14.064], [8.738, 4.222, 10.665], [1.938, 3.24, 7.042], [7.52, 0.157, 9.35], [7.435, 6.526, 11.018], [8.753, 5.711, 10.104], [1.843, 8.073, 8.516], [3.144, 2.26, 6.563], [8.77, 7.66, 11.8], [1.388, 6.0, 6.517], [5.826, 1.989, 10.851], [4.971, 0.527, 5.81], [4.648, 1.915, 13.621], [1.742, 9.541, 5.618], [9.254, 3.387, 13.082], [8.966, 5.626, 8.512], [8.645, 9.209, 11.469], [9.332, 2.969, 11.527], [0.643, 9.047, 7.975], [0.4, 2.81, 6.738], [1.368, 1.667, 11.812], [2.182, 4.626, 6.28], [5.76, 7.435, 12.9], [6.401, 9.204, 17.554], [7.006, 9.18, 5.565], [5.868, 2.868, 6.254], [1.496, 6.551, 8.049], [10.315, 5.756, 6.22], [3.31, 7.638, 11.166], [3.832, 8.979, 11.891], [8.16, 8.385, 6.399], [5.819, 6.357, 11.661], [5.708, 4.854, 12.193], [10.125, 0.452, 6.348], [8.85, 5.644, 6.888], [2.772, 2.297, 11.093], [0.329, 9.528, 6.438], [2.222, 8.081, 10.059], [4.987, 1.571, 8.314], [0.402, 2.84, 11.178], [2.644, 6.824, 12.4], [9.874, 1.693, 7.319], [0.898, 0.251, 11.276], [4.583, 6.727, 10.652], [2.157, 7.042, 5.54], [6.215, 8.831, 10.29], [4.815, 8.754, 13.156], [2.249, 4.906, 10.788], [7.836, 4.282, 14.917], [5.635, 9.435, 7.73], [4.702, 1.822, 6.721], [6.578, 3.609, 8.616], [3.113, 8.473, 7.592], [1.982, 5.347, 12.339], [5.791, 10.076, 13.047], [1.97, 3.516, 8.627], [2.701, 3.584, 10.025], [10.328, 1.296, 8.804], [8.047, 4.34, 6.424], [5.513, 2.653, 9.409], [7.188, 3.207, 7.146], [5.518, 9.542, 6.117], [2.998, 2.471, 21.568], [9.998, 1.0, 22.962], [2.513, 8.846, 15.872], [6.494, 2.47, 21.573], [4.743, 4.958, 23.338], [4.749, 7.399, 23.389], [7.029, 3.685, 17.664], [4.75, 10.207, 23.335], [8.947, 7.241, 13.322], [2.188, 2.269, 16.068], [4.845, 3.314, 16.082], [3.089, 9.944, 19.011], [2.655, 4.634, 17.448], [9.832, 5.313, 19.367], [9.995, 4.998, 21.381], [9.992, 7.722, 21.576], [10.003, 10.249, 21.377], [9.413, 1.97, 15.928], [1.251, 10.204, 23.332], [2.748, 5.327, 19.326], [2.995, 4.999, 21.383], [3.685, 2.855, 17.559], [9.996, 2.473, 21.575], [6.493, 5.068, 19.211], [0.748, 9.793, 15.096], [2.996, 7.719, 21.579], [8.244, 4.958, 23.337], [4.493, 3.783, 19.282], [6.5, 7.718, 21.57], [9.765, 8.386, 15.659], [0.669, 0.952, 16.299], [1.309, 3.981, 19.838], [1.25, 2.146, 23.385], [2.999, 1.0, 22.96], [6.319, 4.565, 16.098], [8.242, 7.402, 23.396], [8.037, 9.447, 15.441], [8.302, 3.752, 19.775], [8.065, 6.249, 19.196], [3.002, 10.244, 21.378], [6.496, 6.252, 22.965], [8.244, 3.588, 21.864], [4.726, 6.3, 19.525], [1.0, 6.328, 18.756], [8.356, 1.122, 19.6], [0.002, 1.314, 18.202], [6.495, 1.002, 22.964], [8.246, 8.838, 21.861], [4.908, 9.186, 19.707], [1.244, 4.954, 23.337], [8.25, 10.211, 23.329], [5.999, 6.079, 17.265], [8.735, 2.495, 18.088], [1.246, 8.835, 21.861], [1.442, 1.793, 13.422], [2.111, 10.354, 17.223], [0.646, 4.382, 15.104], [4.744, 2.151, 23.391], [4.745, 3.59, 21.863], [4.749, 8.836, 21.862], [1.24, 7.396, 23.391], [6.497, 10.248, 21.38], [9.991, 6.25, 22.967], [6.766, 10.386, 19.274], [1.25, 9.348, 19.73], [1.247, 3.588, 21.861], [2.993, 6.25, 22.968], [9.512, 6.433, 15.888], [8.244, 2.151, 23.39], [6.497, 4.996, 21.382], [9.939, 10.124, 19.212], [9.915, 4.196, 17.74], [7.403, 0.898, 17.387], [2.9, 4.269, 13.234], [9.738, 0.118, 10.183], [8.663, 1.525, 11.26], [1.898, 3.236, 14.456], [6.957, 0.159, 11.212], [8.466, 2.571, 14.502], [5.193, 7.682, 18.204], [3.45, 8.34, 17.635], [9.588, 5.341, 14.107], [4.012, 8.704, 14.544], [7.253, 1.476, 13.762], [4.594, 3.211, 12.178], [0.788, 5.522, 16.71], [4.044, 1.112, 18.552], [8.184, 9.092, 19.715], [9.723, 6.876, 10.693], [9.903, 9.225, 17.419], [5.684, 0.286, 15.554], [1.348, 7.344, 15.874]]}, "run_times": ["melt and quench of 2 cells with the learned potential PET-MAD, 64 runs (164 atoms): 4,152 to 5,146 s each on 4 vCPUs (AMD EPYC).", "r²SCAN relaxation, 127 runs (164 atoms): 97 to 1,127 s each on 16 vCPUs (AMD EPYC, Intel Xeon).", "HSE06 single point, 4 runs (164 atoms): 407 to 981 s each on 16 vCPUs (AMD EPYC, Intel Xeon)."]}